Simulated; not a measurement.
{"series": "Core levels of the products of the adsorption of acetone on Si(100)", "what_changes": "how the surface is ended", "about": "These values are gathered from the members' own records, and the series may have further members that aren't given here. A pair of members is compared in the methods that have both. The methods disagree on it if two put it in opposite orders, each by more than any stated margin, and it's otherwise too close to tell if one is within that margin. Signs are counted likewise. A percentage is null where the mean size is within the margin. Agreement between methods doesn't show that they're right.", "quantities": [{"quantity": "O 1s binding energy from the clean face's vacuum level, in eV", "methods_and_checks": ["Plane-wave PAW DFT in VASP 6.6.1, as the difference of total energies with and without a core hole, corrected on a surface for the hole's periodic images. Each functional takes the same structure, which r²SCAN+rVV10 in our DFT code relaxed, mostly from a learned potential's proposal. Each element's binding energies are tied to one measured line, so the functionals' agreement on their size shows little, and it's their changes between members that test them. The runs have a frozen core, and on our test molecules r²SCAN's 2p shifts of Al, Si, P and S were on average 6 to 7% larger than all-electron PySCF's, by up to 0.6 eV, and some metals' were off by as large a share or more. A small shift whose initial- and final-state parts nearly cancel can be off by a larger one. A member with unlike atoms of an element gives the sort that its note names. Unless the quantity names an element, that atom can be of another element from one member to the next, as the one that binds comes first. Outside metals each face has its own zero, its vacuum level, so a change of binding energy between faces includes that of their potentials, and spectra wouldn't show it as it stands. Members can differ in their site and coverage, and their own records have the known errors."], "members": [{"member": "Si(100)-(2×1), with one Cl on each dimer atom", "note": "1s of O in C3H6O, bonded to C, and to Si of the surface", "r²SCAN": 537.11, "HSE06": 537.11, "PBEsol": 537.16}, {"member": "Si(100)-(2×1), with one H on each dimer atom", "note": "1s of O in C3H7O, bonded to C, and to Si of the surface", "r²SCAN": 536.08, "HSE06": 536.02, "PBEsol": 536.15}, {"member": "Si(100)-(2×1), with one OH and one H on each dimer, and every OH on the same side of the row", "note": "1s of O in C3H7O, bonded to C, and to Si of the surface", "r²SCAN": 535.81, "HSE06": 535.78, "PBEsol": 535.88}], "agreement": {"margin": 0.1, "all methods": {"on_each_member's_sign": {"agree": 3, "disagree": 0}, "on_each_pair's_order": {"agree": 3, "disagree": 0}}, "HSE06 against r²SCAN": {"on_each_member's_sign": {"agree": 3, "disagree": 0}, "on_each_pair's_order": {"agree": 3, "disagree": 0}, "mean_difference": -0.03, "mean_absolute_difference_as_percent_of_the_mean_size": 0.0, "mean_absolute_difference_in_changes_between_members_as_percent_of_their_mean_size": 4.6}, "PBEsol against r²SCAN": {"on_each_member's_sign": {"agree": 3, "disagree": 0}, "on_each_pair's_order": {"agree": 3, "disagree": 0}, "mean_difference": 0.0633, "mean_absolute_difference_as_percent_of_the_mean_size": 0.0, "mean_absolute_difference_in_changes_between_members_as_percent_of_their_mean_size": 1.5}}}, {"quantity": "shift from free acetone's O bonded to C, in eV", "methods_and_checks": ["Plane-wave PAW DFT in VASP 6.6.1, as the difference of total energies with and without a core hole, corrected on a surface for the hole's periodic images. Each functional takes the same structure, which r²SCAN+rVV10 in our DFT code relaxed, mostly from a learned potential's proposal. Each element's binding energies are tied to one measured line, so the functionals' agreement on their size shows little, and it's their changes between members that test them. The runs have a frozen core, and on our test molecules r²SCAN's 2p shifts of Al, Si, P and S were on average 6 to 7% larger than all-electron PySCF's, by up to 0.6 eV, and some metals' were off by as large a share or more. A small shift whose initial- and final-state parts nearly cancel can be off by a larger one. A member with unlike atoms of an element gives the sort that its note names. Unless the quantity names an element, that atom can be of another element from one member to the next, as the one that binds comes first. Outside metals each face has its own zero, its vacuum level, so a change of binding energy between faces includes that of their potentials, and spectra wouldn't show it as it stands. Members can differ in their site and coverage, and their own records have the known errors."], "members": [{"member": "Si(100)-(2×1), with one Cl on each dimer atom", "note": "1s of O in C3H6O, bonded to C, and to Si of the surface; counted from free acetone's O bonded to C", "r²SCAN": -0.67, "HSE06": -0.68, "PBEsol": -0.73}, {"member": "Si(100)-(2×1), with one H on each dimer atom", "note": "1s of O in C3H7O, bonded to C, and to Si of the surface; counted from free acetone's O bonded to C", "r²SCAN": -1.7, "HSE06": -1.78, "PBEsol": -1.74}, {"member": "Si(100)-(2×1), with one OH and one H on each dimer, and every OH on the same side of the row", "note": "1s of O in C3H7O, bonded to C, and to Si of the surface; counted from free acetone's O bonded to C", "r²SCAN": -1.97, "HSE06": -2.01, "PBEsol": -2.0}], "agreement": {"margin": 0.1, "all methods": {"on_each_member's_sign": {"agree": 3, "disagree": 0}, "on_each_pair's_order": {"agree": 3, "disagree": 0}}, "HSE06 against r²SCAN": {"on_each_member's_sign": {"agree": 3, "disagree": 0}, "on_each_pair's_order": {"agree": 3, "disagree": 0}, "mean_difference": -0.0433, "mean_absolute_difference_as_percent_of_the_mean_size": 3.0, "mean_absolute_difference_in_changes_between_members_as_percent_of_their_mean_size": 5.4}, "PBEsol against r²SCAN": {"on_each_member's_sign": {"agree": 3, "disagree": 0}, "on_each_pair's_order": {"agree": 3, "disagree": 0}, "mean_difference": -0.0433, "mean_absolute_difference_as_percent_of_the_mean_size": 3.0, "mean_absolute_difference_in_changes_between_members_as_percent_of_their_mean_size": 2.3}}}, {"quantity": "C 1s binding energy from the clean face's vacuum level, in eV", "methods_and_checks": ["Plane-wave PAW DFT in VASP 6.6.1, as the difference of total energies with and without a core hole, corrected on a surface for the hole's periodic images. Each functional takes the same structure, which r²SCAN+rVV10 in our DFT code relaxed, mostly from a learned potential's proposal. Each element's binding energies are tied to one measured line, so the functionals' agreement on their size shows little, and it's their changes between members that test them. The runs have a frozen core, and on our test molecules r²SCAN's 2p shifts of Al, Si, P and S were on average 6 to 7% larger than all-electron PySCF's, by up to 0.6 eV, and some metals' were off by as large a share or more. A small shift whose initial- and final-state parts nearly cancel can be off by a larger one. A member with unlike atoms of an element gives the sort that its note names. Unless the quantity names an element, that atom can be of another element from one member to the next, as the one that binds comes first. Outside metals each face has its own zero, its vacuum level, so a change of binding energy between faces includes that of their potentials, and spectra wouldn't show it as it stands. Members can differ in their site and coverage, and their own records have the known errors."], "members": [{"member": "Si(100)-(2×1), with one Cl on each dimer atom", "note": "1s of C in C3H6O, bonded to O and 2 C, and to Si of the surface", "r²SCAN": 291.1, "HSE06": 291.22, "PBEsol": 291.14}, {"member": "Si(100)-(2×1), with one H on each dimer atom", "note": "1s of C in C3H7O, bonded to H, O and 2 C", "r²SCAN": 290.95, "HSE06": 290.99, "PBEsol": 290.93}, {"member": "Si(100)-(2×1), with one OH and one H on each dimer, and every OH on the same side of the row", "note": "1s of C in C3H7O, bonded to H, O and 2 C", "r²SCAN": 290.64, "HSE06": 290.7, "PBEsol": 290.62}], "agreement": {"margin": 0.1, "all methods": {"on_each_member's_sign": {"agree": 3, "disagree": 0}, "on_each_pair's_order": {"agree": 3, "disagree": 0}}, "HSE06 against r²SCAN": {"on_each_member's_sign": {"agree": 3, "disagree": 0}, "on_each_pair's_order": {"agree": 3, "disagree": 0}, "mean_difference": 0.0733, "mean_absolute_difference_as_percent_of_the_mean_size": 0.0, "mean_absolute_difference_in_changes_between_members_as_percent_of_their_mean_size": 17.4}, "PBEsol against r²SCAN": {"on_each_member's_sign": {"agree": 3, "disagree": 0}, "on_each_pair's_order": {"agree": 3, "disagree": 0}, "mean_difference": 0.0, "mean_absolute_difference_as_percent_of_the_mean_size": 0.0, "mean_absolute_difference_in_changes_between_members_as_percent_of_their_mean_size": 13.0}}}, {"quantity": "shift from free acetone's C bonded to O and 2 C, in eV", "methods_and_checks": ["Plane-wave PAW DFT in VASP 6.6.1, as the difference of total energies with and without a core hole, corrected on a surface for the hole's periodic images. Each functional takes the same structure, which r²SCAN+rVV10 in our DFT code relaxed, mostly from a learned potential's proposal. Each element's binding energies are tied to one measured line, so the functionals' agreement on their size shows little, and it's their changes between members that test them. The runs have a frozen core, and on our test molecules r²SCAN's 2p shifts of Al, Si, P and S were on average 6 to 7% larger than all-electron PySCF's, by up to 0.6 eV, and some metals' were off by as large a share or more. A small shift whose initial- and final-state parts nearly cancel can be off by a larger one. A member with unlike atoms of an element gives the sort that its note names. Unless the quantity names an element, that atom can be of another element from one member to the next, as the one that binds comes first. Outside metals each face has its own zero, its vacuum level, so a change of binding energy between faces includes that of their potentials, and spectra wouldn't show it as it stands. Members can differ in their site and coverage, and their own records have the known errors."], "members": [{"member": "Si(100)-(2×1), with one Cl on each dimer atom", "note": "1s of C in C3H6O, bonded to O and 2 C, and to Si of the surface; counted from free acetone's C bonded to O and 2 C", "r²SCAN": -2.6, "HSE06": -2.61, "PBEsol": -2.56}, {"member": "Si(100)-(2×1), with one H on each dimer atom", "note": "1s of C in C3H7O, bonded to H, O and 2 C; counted from free acetone's C bonded to O and 2 C", "r²SCAN": -2.75, "HSE06": -2.85, "PBEsol": -2.77}, {"member": "Si(100)-(2×1), with one OH and one H on each dimer, and every OH on the same side of the row", "note": "1s of C in C3H7O, bonded to H, O and 2 C; counted from free acetone's C bonded to O and 2 C", "r²SCAN": -3.06, "HSE06": -3.13, "PBEsol": -3.08}], "agreement": {"margin": 0.1, "all methods": {"on_each_member's_sign": {"agree": 3, "disagree": 0}, "on_each_pair's_order": {"agree": 3, "disagree": 0}}, "HSE06 against r²SCAN": {"on_each_member's_sign": {"agree": 3, "disagree": 0}, "on_each_pair's_order": {"agree": 3, "disagree": 0}, "mean_difference": -0.06, "mean_absolute_difference_as_percent_of_the_mean_size": 2.1, "mean_absolute_difference_in_changes_between_members_as_percent_of_their_mean_size": 19.6}, "PBEsol against r²SCAN": {"on_each_member's_sign": {"agree": 3, "disagree": 0}, "on_each_pair's_order": {"agree": 3, "disagree": 0}, "mean_difference": 0.0, "mean_absolute_difference_as_percent_of_the_mean_size": 1.0, "mean_absolute_difference_in_changes_between_members_as_percent_of_their_mean_size": 13.0}}}, {"quantity": "shift from free acetone's C bonded to 3 H and C, in eV", "methods_and_checks": ["Plane-wave PAW DFT in VASP 6.6.1, as the difference of total energies with and without a core hole, corrected on a surface for the hole's periodic images. Each functional takes the same structure, which r²SCAN+rVV10 in our DFT code relaxed, mostly from a learned potential's proposal. Each element's binding energies are tied to one measured line, so the functionals' agreement on their size shows little, and it's their changes between members that test them. The runs have a frozen core, and on our test molecules r²SCAN's 2p shifts of Al, Si, P and S were on average 6 to 7% larger than all-electron PySCF's, by up to 0.6 eV, and some metals' were off by as large a share or more. A small shift whose initial- and final-state parts nearly cancel can be off by a larger one. A member with unlike atoms of an element gives the sort that its note names. Unless the quantity names an element, that atom can be of another element from one member to the next, as the one that binds comes first. Outside metals each face has its own zero, its vacuum level, so a change of binding energy between faces includes that of their potentials, and spectra wouldn't show it as it stands. Members can differ in their site and coverage, and their own records have the known errors."], "members": [{"member": "Si(100)-(2×1), with one Cl on each dimer atom", "note": "1s of C in C3H6O, bonded to 3 H and C; counted from free acetone's C bonded to 3 H and C", "r²SCAN": -1.38, "HSE06": -1.39, "PBEsol": -1.43}, {"member": "Si(100)-(2×1), with one H on each dimer atom", "note": "1s of C in C3H7O, bonded to 3 H and C; counted from free acetone's C bonded to 3 H and C", "r²SCAN": -1.65, "HSE06": -1.7, "PBEsol": -1.68}, {"member": "Si(100)-(2×1), with one OH and one H on each dimer, and every OH on the same side of the row", "note": "1s of C in C3H7O, bonded to 3 H and C; counted from free acetone's C bonded to 3 H and C", "r²SCAN": -2.05, "HSE06": -2.07, "PBEsol": -2.08}], "agreement": {"margin": 0.1, "all methods": {"on_each_member's_sign": {"agree": 3, "disagree": 0}, "on_each_pair's_order": {"agree": 3, "disagree": 0}}, "HSE06 against r²SCAN": {"on_each_member's_sign": {"agree": 3, "disagree": 0}, "on_each_pair's_order": {"agree": 3, "disagree": 0}, "mean_difference": -0.0267, "mean_absolute_difference_as_percent_of_the_mean_size": 1.6, "mean_absolute_difference_in_changes_between_members_as_percent_of_their_mean_size": 6.0}, "PBEsol against r²SCAN": {"on_each_member's_sign": {"agree": 3, "disagree": 0}, "on_each_pair's_order": {"agree": 3, "disagree": 0}, "mean_difference": -0.0367, "mean_absolute_difference_as_percent_of_the_mean_size": 2.2, "mean_absolute_difference_in_changes_between_members_as_percent_of_their_mean_size": 3.0}}}, {"quantity": "shift from the substrate's own line, of a surface atom that the species has changed, in eV", "methods_and_checks": ["Plane-wave PAW DFT in VASP 6.6.1, as the difference of total energies with and without a core hole, corrected on a surface for the hole's periodic images. Each functional takes the same structure, which r²SCAN+rVV10 in our DFT code relaxed, mostly from a learned potential's proposal. Each element's binding energies are tied to one measured line, so the functionals' agreement on their size shows little, and it's their changes between members that test them. The runs have a frozen core, and on our test molecules r²SCAN's 2p shifts of Al, Si, P and S were on average 6 to 7% larger than all-electron PySCF's, by up to 0.6 eV, and some metals' were off by as large a share or more. A small shift whose initial- and final-state parts nearly cancel can be off by a larger one. A member with unlike atoms of an element gives the sort that its note names. Unless the quantity names an element, that atom can be of another element from one member to the next, as the one that binds comes first. Outside metals each face has its own zero, its vacuum level, so a change of binding energy between faces includes that of their potentials, and spectra wouldn't show it as it stands. Members can differ in their site and coverage, and their own records have the known errors."], "members": [{"member": "Si(100)-(2×1), with one Cl on each dimer atom", "note": "2p3/2 of surface Si bonded to Cl and 2 Si, and to O of the species", "r²SCAN": 1.51, "HSE06": 1.5, "PBEsol": 1.34}, {"member": "Si(100)-(2×1), with one H on each dimer atom", "note": "2p3/2 of surface Si bonded to 3 Si, and to O of the species", "r²SCAN": 0.82, "HSE06": 0.82, "PBEsol": 0.73}, {"member": "Si(100)-(2×1), with one OH and one H on each dimer, and every OH on the same side of the row", "note": "2p3/2 of surface Si bonded to 3 Si, and to O of the species", "r²SCAN": 0.74, "HSE06": 0.74, "PBEsol": 0.65}], "agreement": {"margin": 0.1, "all methods": {"on_each_member's_sign": {"agree": 3, "disagree": 0}, "on_each_pair's_order": {"agree": 2, "disagree": 0, "too_close_to_tell": 1}}, "HSE06 against r²SCAN": {"on_each_member's_sign": {"agree": 3, "disagree": 0}, "on_each_pair's_order": {"agree": 2, "disagree": 0, "too_close_to_tell": 1}, "mean_difference": -0.00333, "mean_absolute_difference_as_percent_of_the_mean_size": 0.3, "mean_absolute_difference_in_changes_between_members_as_percent_of_their_mean_size": 1.3}, "PBEsol against r²SCAN": {"on_each_member's_sign": {"agree": 3, "disagree": 0}, "on_each_pair's_order": {"agree": 2, "disagree": 0, "too_close_to_tell": 1}, "mean_difference": -0.117, "mean_absolute_difference_as_percent_of_the_mean_size": 11.4, "mean_absolute_difference_in_changes_between_members_as_percent_of_their_mean_size": 10.4}}}]}